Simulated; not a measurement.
{"formula": "KAs2F7", "space_group": "P2_1/c", "property": "orbital make-up of the electronic states", "method": {"name": "r²SCAN+rVV10, with Löwdin's projections of the states", "program": "our DFT code", "known_error": "In our tests on 61 crystals, our DFT code and VASP agreed within 0.05 eV on a centre and 1 point on a share nine times in ten, but another choice of orbitals often changes a share by 10 to 60% of itself, and typically moves a centre by 0.1 eV, or by 0.3 for an early metal's d and 0.7 for a metal's p."}, "notes": ["Our DFT code projects the states on free atoms' orbitals, made orthogonal by Löwdin's method, and our own script averages over energy, so counts and shares are approximate.", "A shell's centre is the mean energy of the middle 80% of its filled states, over all its element's atoms, and its marks are the means around their 10% and 90% points. Its count includes its share of the bonds, so a formally empty shell has one too.", "What a shell has below the lowest energy that is counted, as in the 2s bands of N, O and F, is left out, so its count can be short.", "Energies are from the valence-band top, and states are counted down to −12 eV, or −17 for K 3p and As 4s. A shell may have gaps between its marks, so its centre is a mean and needn't be a level. Weight in a distant band can pull a mark far out, and the centre too.", "The shares of the highest filled and the lowest empty state are means over any states that are degenerate with them. Those within 0.3 eV can differ, since a flatter band nearby can outweigh that state.", "The rest of the states lies in shells that aren't named, such as most elements' outer s, or in no orbital, as between the atoms. Most metals' empty p shells aren't projected on, so their neighbours' counts and shares take in part of that weight.", "The remaining notes are on the crystal's structure and ground state.", "The gap of a halide in r²SCAN+rVV10 is typically 25 to 35% too narrow, by our tests."], "structure": {"cell": {"a": 10.621, "b": 7.247, "c": 8.534, "beta": 110.52}, "sites": [["K", "4e", 0.0804, 0.1537, 0.2242], ["As", "4e", 0.2301, 0.6836, 0.1683], ["As", "4e", 0.4067, 0.1691, 0.1241], ["F", "4e", 0.064, 0.6813, 0.601], ["F", "4e", 0.1354, 0.5051, 0.214], ["F", "4e", 0.181, 0.6273, 0.9542], ["F", "4e", 0.2337, 0.2068, 0.0172], ["F", "4e", 0.3712, 0.4988, 0.2015], ["F", "4e", 0.3742, 0.117, 0.3066], ["F", "4e", 0.3852, 0.5629, 0.5541]], "relaxed_in": "r²SCAN+rVV10", "starting_structure": "a calculated one from the Materials Project"}, "values": {"filled_shells": {"K 3p": {"electrons_per_atom": 6.0, "centre_eV": -10.42, "lower_mark_eV": -10.5, "upper_mark_eV": -10.1}, "As 4s": {"electrons_per_atom": 1.6, "centre_eV": -6.39, "lower_mark_eV": -9.8, "upper_mark_eV": -0.2}, "As 4p": {"electrons_per_atom": 1.3, "centre_eV": -4.16, "lower_mark_eV": -5.7, "upper_mark_eV": -0.5}, "F 2p": {"electrons_per_atom": 5.6, "centre_eV": -3.47, "lower_mark_eV": -6.1, "upper_mark_eV": -1.8}}, "shares_within_0.3_eV_of_the_valence_band_top_percent": {"F 2p": 55, "As 4s": 27, "As 4p": 16, "the rest": 2}, "shares_within_0.3_eV_of_the_conduction_band_bottom_percent": {"As 4p": 73, "F 2p": 16, "the rest": 11}, "shares_of_the_highest_filled_state_percent": {"F 2p": 55, "As 4s": 29, "As 4p": 15, "the rest": 1}, "shares_of_the_lowest_empty_state_percent": {"As 4p": 72, "F 2p": 16, "the rest": 11}}, "ground_state": {"method": "r²SCAN+rVV10", "program": "our DFT code", "energy_above_hull_meV_per_atom": 0, "magnetic_order": "none"}, "notes_on_the_results": {"notes": ["The highest energy at which K 3p holds most of the states is −10.35 eV, and the next band begins 0.55 eV above that."]}, "run_times": {"this_property": ["Our DFT code, r²SCAN+rVV10 single point with density of states (40 atoms, 48 k-points, 336-point k-mesh for the density of states): 2.2 min on 16 vCPUs (AMD EPYC)."]}}